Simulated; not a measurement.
{"formula": "NbPd3", "space_group": "Pmmn", "property": "electric field gradients and quadrupole couplings", "method": {"name": "r²SCAN", "program": "our DFT code", "known_error": "In our tests on 74 crystals, 83 quadrupole couplings of various elements lay typically 10% from the measured ones, and within 25% four times in five, though small ones can be far off."}, "notes": ["The gradients are for atoms at rest. Vzz is the tensor's principal value of largest size. A coupling is the size of eQVzz/h, for the isotope's tabulated quadrupole moment Q (Stone, IAEA, INDC(NDS)-0833, 2021). A site's number counts its element's sites in the structure's order.", "At Pd1, Pd2, Pd3 and Pd4, a coarser mesh of k-points may change the gradient by up to a quarter, or by 0.04 × 10²¹ V/m² where it is small."], "caution": "Some of these results are doubtful; see the notes after them.", "structure": {"origin_choice": 2, "cell": {"a": 5.512, "b": 13.667, "c": 4.868}, "sites": [["Nb", "2a", 0.25, 0.25, 0.0126], ["Nb", "4e", 0.25, 0.5855, 0.664], ["Pd", "2b", 0.25, 0.75, 0.9767], ["Pd", "4e", 0.25, 0.0842, 0.3409], ["Pd", "4f", 0.0017, 0.25, 0.5121], ["Pd", "8g", 0.0012, 0.0827, 0.8381]], "relaxed_in": "r²SCAN", "starting_structure": "a calculated one from the Materials Project"}, "values": {"sites": {"Nb1": {"Vzz_1e21_V_per_m2": -1.32, "asymmetry": 0.56, "Vzz_axis": "along c", "isotope": "93Nb", "quadrupole_coupling_size_MHz": 10.2, "highest_NQR_line_MHz": 1.66}, "Nb2": {"Vzz_1e21_V_per_m2": 3.24, "asymmetry": 0.25, "Vzz_axis": "along a (towards a neighbouring Pd)", "isotope": "93Nb", "quadrupole_coupling_size_MHz": 25.0, "highest_NQR_line_MHz": 4.15}, "Pd1": {"Vzz_1e21_V_per_m2": -8.31, "asymmetry": 0.76, "isotope": "105Pd", "quadrupole_coupling_size_MHz": 133, "highest_NQR_line_MHz": 36.5}, "Pd2": {"Vzz_1e21_V_per_m2": -11.4, "asymmetry": 0.25, "isotope": "105Pd", "quadrupole_coupling_size_MHz": 182, "highest_NQR_line_MHz": 54.1}, "Pd3": {"Vzz_1e21_V_per_m2": -0.97, "asymmetry": 0.46, "isotope": "105Pd", "quadrupole_coupling_size_MHz": 15.5, "highest_NQR_line_MHz": 4.48}, "Pd4": {"Vzz_1e21_V_per_m2": 1.64, "asymmetry": 0.54, "isotope": "105Pd", "quadrupole_coupling_size_MHz": 26.1, "highest_NQR_line_MHz": 7.46}}}, "ground_state": {"method": "r²SCAN", "program": "our DFT code", "energy_above_hull_meV_per_atom": 0, "magnetic_order": "none"}, "notes_on_the_results": {"notes": ["By Löwdin's projections, Nb1's d orbitals hold 4.09 electrons, and dxy + dx²−y² − (dxz + dyz)/2 − dz² is +0.01, with z along the axis of Vzz; Nb2's d orbitals hold 4.07 electrons, and dxy + dx²−y² − (dxz + dyz)/2 − dz² is +0.09, with z along the axis of Vzz. These counts move charge from anions to cations, so they compare only between sites with like neighbours, and to about 0.03 electron. A positive imbalance makes Vzz more positive, but uneven p orbitals, which aren't counted, often outweigh it.", "The gradient at Pd1, Pd2, Pd3 and Pd4 is what is left of large parts that cancel. In our repeats of gradients over 0.3 × 10²¹ V/m² that passed our other checks, our DFT code's and VASP's sizes differed by over a quarter at 3 of 36 sites of Pd and 12 of 55 of Pt."]}, "run_times": {"this_property": ["Our DFT code, r²SCAN single point with electric field gradients, 2 runs (24 atoms): 38 s (252 k-points) and 58 s (528 k-points) on 16 vCPUs (AMD EPYC).", "Our DFT code, r²SCAN single point (24 atoms, 252 k-points): 54 s on 16 vCPUs (AMD EPYC).", "Together these used 40 vCPU-minutes."]}}